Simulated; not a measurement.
{"formula": "K2Hf(PO4)2", "space_group": "P-3", "property": "effective masses", "method": {"name": "r²SCAN without spin–orbit coupling or phonons, as the bare bands' conductivity masses, averaged over each edge's carriers at 300 K", "program": "The DFT code and BoltzTraP2 26.3.1", "known_error": "We have no test on bands as narrow as its holes', whose masses depend strongly on the functional, and whose real carriers often hop as small polarons, while in our tests the electrons' masses of 12 semiconductors were 8% off HSE06's."}, "notes": ["A carrier's mass is the harmonic mean over directions.", "The distance to the next band is the least at one k-point, among the states within 0.1 eV of the edge.", "The remaining notes are on the crystal's structure and ground state.", "The gap in r²SCAN is typically 20 to 30% too narrow, by our tests."], "values": {"electron_mass_mₑ": 0.65, "electron_masses_by_direction_mₑ": {"in the ab plane": 0.63, "along c": 0.69}, "electron_density_of_states_mass_mₑ": 0.63, "effective_density_of_conduction_states_at_300_K_per_cm3": 1.3e+19, "conduction_bottom_at": "Γ", "distance_to_the_next_conduction_band_eV": 0.39, "hole_mass_mₑ": 12, "hole_masses_by_direction_mₑ": {"in the ab plane": 12, "along c": 11}, "hole_density_of_states_mass_mₑ": 20, "effective_density_of_valence_states_at_300_K_per_cm3": 2.3e+21, "valence_top_at": "A", "distance_to_the_next_valence_band_eV": 0.0}, "structure": {"cell": {"a": 5.154, "c": 9.026}, "sites": [["K", "2d", "1/3", "2/3", 0.3495], ["Hf", "1a", 0, 0, 0], ["P", "2d", "1/3", "2/3", 0.8069], ["O", "2d", "1/3", "2/3", 0.6396], ["O", "6g", 0.0867, 0.3599, 0.8661]], "relaxed_in": "r²SCAN", "starting_structure": "a calculated one, made by putting other elements into a structure from the Materials Project or the Crystallography Open Database and relaxing it with the learned potential PET-OMat"}, "ground_state": {"method": "r²SCAN", "program": "dft", "energy_above_hull_meV_per_atom": 0, "magnetic_order": "none"}, "notes_on_the_results": {"notes": ["Two bands meet at the valence top, to within 5 meV."]}, "run_times": {"this_property": ["r²SCAN single point with band energies, 2 runs (13 atoms, 48 k-points): 9 s (bands at 1 k-point) and 16 s (bands at 52 k-points) on 4 vCPUs (Intel Xeon).", "r²SCAN single point with band energies, 4 runs (13 atoms, 48 k-points): from 22 s (bands at 131 k-points) to 37 s (bands at 295 k-points) on 16 vCPUs (Intel Xeon), summing to 1.9 min.", "BoltzTraP2, band interpolation and Boltzmann transport (13 atoms, 6 bands, 442 irreducible k-points): 7 s on 4 vCPUs (AMD EPYC).", "Together these used 32 vCPU-minutes."]}}